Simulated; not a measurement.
{"formula": "Na4Ni(P2O7)F2", "space_group": "Imma", "property": "magnetic ordering temperature, exchange couplings and magnons", "method": {"name": "r²SCAN+U (U = 2.4 eV on Ni) fit to collinear orders' energies, with a classical Monte Carlo", "program": "The DFT code and UppASD 6.0.2", "known_error": "On oxides and fluorides with a U it was mostly too low, and came within a quarter of the measured ordering temperature for 7 of 9 in our first test but only 1 of 11 in a second, where it gave 0.1 to 2 times the measured one, and it was far too high for a ferromagnetic iodide."}, "notes": ["These values belong to the calculated collinear order, which may well not be the real one, and another order would have others.", "The couplings are from the energies of collinear orders, with the relaxed crystal held. 12 runs were made, in cells of up to 64 atoms. The k-meshes have 15 to 32 points.", "The Curie–Weiss temperature is much rougher than an ordering temperature, and can have the wrong sign where couplings compete.", "A coupling's neighbours are the number of such pairs that an atom of its first site has, on average.", "With the same couplings, quantum spins S would have mean-field and Curie–Weiss temperatures (S + 1)/S times as large as these classical ones.", "With a U the couplings and magnons may still be too strong. Classical spins order too low, which can hide that in the temperature.", "The remaining notes are on the crystal's structure and ground state.", "In our tests on oxides of divalent Mn or Ni, the gap in r²SCAN with a U was mostly too narrow, by up to 1.8 eV.", "r²SCAN+U can choose the wrong magnetic order, or give one to a crystal that really has none."], "caution": "Some of these results are doubtful; see the notes after them.", "structure": {"cell": {"a": 7.035, "b": 14.954, "c": 7.759}, "sites": [["Na", "8g", 0.25, 0.0167, 0.25], ["Na", "8h", 0, 0.1389, 0.9513], ["Ni", "4c", 0.25, 0.25, 0.25], ["P", "8h", 0, 0.1524, 0.5311], ["O", "4e", 0, 0.25, 0.6291], ["O", "8h", 0, 0.0847, 0.6745], ["O", "16j", 0.1803, 0.1495, 0.422], ["F", "4a", 0, 0, 0], ["F", "4e", 0, 0.25, 0.1329]], "relaxed_in": "r²SCAN+U (U = 2.4 eV on Ni)", "starting_structure": "a calculated one from the Materials Project"}, "values": {"neel_temperature_K": null, "mean_field_temperature_K": 26, "curie_weiss_temperature_K": -26, "model_keeps_the_order": true, "magnon_bandwidth_meV": 6.8, "fastest_magnon_speed_km_per_s": 3.6, "mean_spins_with_what_they_induce_μB": {"Ni": 2.0}, "chief_couplings": [{"pair": "Ni–Ni", "distance_Å": 3.52, "neighbours": 2, "spins": "opposed", "J_meV": -3.37}, {"pair": "Ni–Ni", "distance_Å": 7.03, "neighbours": 2, "spins": "parallel", "J_meV": 0.01}]}, "ground_state": {"method": "r²SCAN+U", "program": "dft", "energy_above_hull_meV_per_atom": 0, "magnetic_order": "antiferromagnetic"}, "notes_on_the_results": {"notes": ["They are fitted to E = −Σ J e·e over pairs of unit vectors, so a positive J favours parallel spins. There are 4 couplings, out to 8.4 Å, which take in those of longer bonds. Of the couplings, 2 are too small to tell from none, and taken as none. The fit misses the energies by 0.00 meV per spin, where those energies span 6.7 meV per spin.", "All of one atom's couplings add up to: Ni +6.76 meV. In such a sum each counts as positive where it favours this order. In the model, parallel spins lie 6.7 meV per spin above this order, with the structure held.", "In the model this order is stable against every small turn, so no spiral, canting or other order lies lower.", "In a classical Monte Carlo (UppASD) it orders at 0.87 K, against 26 K in mean field. Its couplings of over a twentieth of the strongest join the spins only into chains. The Monte Carlo's figure then rests on what little holds the order together, and on the shape of the sample that was simulated, so it isn't given as a value. Whether and where the real crystal orders would also depend on quantum fluctuations and on the anisotropy, which is left out.", "The magnons are from linear spin-wave theory without anisotropy. The long waves' speed in the slowest direction couldn't be settled."]}, "run_times": {"this_property": ["r²SCAN+U single point, 12 runs (spin-polarised): from 12 s (32 atoms, 32 k-points) to 41 s (64 atoms, 18 k-points) on 16 vCPUs (AMD EPYC), summing to 4.9 min.", "UppASD, classical Heisenberg Monte Carlo temperature scan with the model's ground state and spin waves (2 spins and 4 couplings per cell, supercells of some thousands of spins): 21 s on 16 vCPUs (AMD EPYC).", "Together these used 83 vCPU-minutes."]}}